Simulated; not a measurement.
{"formula": "Cs3Al2Sb3", "space_group": "P2_1/m", "property": "point defect", "of": {"defect": "Cr on Al's site"}, "method": {"name": "HSE06 supercell at one k-point, with the atoms held where r²SCAN+rVV10 left them after a search in PBEsol, and corrected for its size", "program": "VASP 6.6.1, with our DFT code for the band gap and the permittivities, and pydefect 0.10.1 for the correction", "known_error": "Twelve levels of V to Ni in five semiconductors, none an oxide or halide, lay 0.2 eV too near the valence band on average and up to 0.75."}, "notes": ["Charges from +3 to −3 were calculated, in a supercell of 48 atoms whose images lie 10.7 Å apart. There, at one mean-value k-point, away from Γ, VASP relaxed 39 defect structures with PBEsol, and then, with r²SCAN+rVV10, the best at each charge that the defect held. A relaxation stops, often at its first step in the second functional, once it is predicted to gain under 4 meV more in the first or 8 meV in the second, and that gain is counted. One that runs out of steps may have up to 50 meV left. The size correction (after Kumagai and Oba) uses a static permittivity of 9.7 to 15.3 by axis.", "Only the nearest neighbours are listed, so longer bonds may be left out.", "The remaining notes are on the crystal's structure and ground state.", "Without spin–orbit coupling, a narrow gap in r²SCAN+rVV10 of a compound of Sb, Te, Hg or Tl can be too wide as well as too narrow."], "caution": "Some of these results are doubtful; see the notes after them.", "values": {"host_band_gap_eV": 1.26, "stable_charges": [1, 0, -1, -2], "transition_levels": [{"charges": "+1/0", "above_valence_band_eV": 0.27, "below_conduction_band_eV": 0.99}, {"charges": "0/-1", "above_valence_band_eV": 0.58, "below_conduction_band_eV": 0.68}, {"charges": "-1/-2", "above_valence_band_eV": 1.23, "below_conduction_band_eV": 0.02}]}, "structure": {"cell": {"a": 8.562, "b": 6.374, "c": 11.609, "beta": 109.52}, "sites": [["Cs", "2e", 0.0352, 0.25, 0.1455], ["Cs", "2e", 0.3499, 0.25, 0.9416], ["Cs", "2e", 0.9632, 0.25, 0.5973], ["Al", "4f", 0.4886, 0.4992, 0.3476], ["Sb", "2e", 0.3171, 0.25, 0.4629], ["Sb", "2e", 0.6812, 0.25, 0.2682], ["Sb", "2e", 0.718, 0.25, 0.8219]], "relaxed_in": "r²SCAN+rVV10", "starting_structure": "a guess, made by putting other elements into another crystal's structure, and relaxing or resizing it with learned potentials"}, "ground_state": {"method": "r²SCAN+rVV10", "program": "our DFT code", "energy_above_hull_meV_per_atom": 0, "magnetic_order": "none"}, "notes_on_the_results": {"notes": ["VASP then ran HSE06 on five of the defect's structures and on the perfect cell, with the atoms held. Those are the states that were stable in r²SCAN or might become so, with any other spin that lay lowest in PBEsol but that neither of the two could hold, and the hybrid hasn't tested any other charge. The valence-band top is the perfect cell's highest level, moved by r²SCAN's step from its k-point to the true top, and the gap of 1.3 eV is HSE06's by our DFT code. These values leave out spin–orbit coupling, which narrows the ground state's gap by 0.02 eV.", "As the Fermi level rises through the gap, the defect's charge goes from +1 to 0, then −1, then −2. (+1/0) lies 0.27 eV above the valence-band top and 0.99 eV below the conduction-band bottom. (0/−1) lies 0.58 eV above the valence-band top and 0.68 eV below the conduction-band bottom. (−1/−2) lies 1.23 eV above the valence-band top and 0.02 eV below the conduction-band bottom.", "Counting from the valence-band top, the study from r²SCAN+rVV10's energies, in the same gap, has (+1/0) at 0.43 eV; (0/−1) at 0.73 eV.", "At a charge of +1, with two unpaired electrons and 78% of the atoms' spin on one Cr, it has 4 Sb at 2.60 to 2.71 Å and 2 Al at 3.13 Å, where Al had 4 Sb at 2.67 to 2.79 Å and 2 Al at 3.19 Å. At a charge of 0, with three unpaired electrons and 85% of the atoms' spin on one Cr, it has 4 Sb at 2.65 to 2.81 Å and 2 Al at 3.08 to 3.11 Å, where Al had 4 Sb at 2.67 to 2.79 Å and 2 Al at 3.19 Å. At a charge of −1, with four unpaired electrons and 93% of the atoms' spin on one Cr, it has 4 Sb at 2.74 to 2.85 Å and 3 Al at 3.04 to 3.32 Å, where Al had 4 Sb at 2.67 to 2.79 Å and 3 Al at 3.18 to 3.48 Å. At a charge of −2, with five unpaired electrons and 97% of the atoms' spin on one Cr, it has 4 Sb at 2.84 to 2.89 Å and 3 Al at 2.99 to 3.27 Å, where Al had 4 Sb at 2.67 to 2.79 Å and 2 Al at 3.19 Å.", "In HSE06 some of the charge is in a band at a charge of +3, so that state is left out.", "Where Cr has a partly filled d or f shell, its levels are less sure, since its structures and spins come from semilocal functionals, and a hybrid too can misplace such a shell. That near the conduction-band bottom, and at so high a charge, (−1/−2) may not lie in the gap at all, given the error of the correction for the cell's size."]}, "run_times": {"this_property": ["Our DFT code, r²SCAN single point (16 atoms, 18 k-points): 5 s on 4 vCPUs (AMD EPYC).", "Our DFT code, r²SCAN single point (16 atoms, 72 k-points): 6 s on 16 vCPUs (AMD EPYC).", "Our DFT code, r²SCAN single point with band energies, 2 runs (16 atoms, 18 k-points): 6 s (bands at 27 k-points) and 8 s (bands at 56 k-points) on 16 vCPUs (AMD EPYC).", "Our DFT code, r²SCAN single point with band energies (16 atoms, 36 k-points, bands at 4 k-points): 10 s on 4 vCPUs (AMD EPYC).", "Our DFT code, HSE06 single point with band energies (16 atoms, 24 k-points, bands at 4 k-points): 1.8 min on 32 vCPUs (AMD EPYC).", "Our DFT code, r²SCAN DFPT Γ-point phonons, permittivity and Born charges with their ground state (16 atoms, 36 k-points, further k-points of its own for the field's response): 71 s on 16 vCPUs (AMD EPYC).", "pydefect, finite-size charge corrections, 47 runs: 1 to 4 s each on 4 vCPUs (AMD EPYC), summing to 1.8 min.", "Its runs, timed or not, include those on the perfect crystal, and the semilocal search for the defect's structures."]}}